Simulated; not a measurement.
{"formula": "Ba2Pt3RuO12", "space_group": "R-3m", "property": "relaxed structure and formation energy", "method": {"name": "r²SCAN", "program": "our DFT code", "known_error": "On oxides and halides in our tests, it missed measured formation enthalpies by 0.07 eV per atom and volumes by 1% on average. Its competing phases and elements may have used any of our builds. Put on one zero, their energies agreed within 0.13 meV per atom in nine of ten, but about one magnetic run in fifty ended in another state."}, "notes": ["The values with spin–orbit coupling rest on a further run, with no atom moved and the spins started along c. All the others leave it out. In our tests on six compounds, our DFT code and VASP differed by 0.01 eV per atom on average in the coupling's effect on the formation energy.", "The hull is built from a list of measured and predicted phases of these elements, in the same method. Most of those were relaxed by a learned potential and then loosely by DFT, which in a few left the potential's cell as it was.", "In our tests the cohesive energies of 22 transition metals missed by 0.4 eV per atom on average, and a compound carries its elements' errors in proportion.", "The states at the Fermi level are averaged over about 0.1 eV.", "A label such as O1 counts that element's sites, in the structure's order.", "The formation energy is relative to bcc Ba, fcc Pt, hcp Ru and O₂ molecules.", "Our list of phases has no other structure of this formula, so none was compared.", "Without a U, r²SCAN can turn an insulating oxide or halide with moments into a metal.", "The magnetic orders were compared without spin–orbit coupling, which is strong on Ru, and can change which is lowest.", "r²SCAN can give a metal moments that are too large, or that the real one lacks, and can choose the wrong order."], "structure": {"cell": {"a": 7.026, "c": 17.47}, "sites": [["Ba", "6c", 0, 0, 0.3528], ["Pt", "9d", 0.5, 0, 0.5], ["Ru", "3a", 0, 0, 0], ["O", "18h", 0.13, 0.87, 0.9419], ["O", "18h", 0.1343, 0.8657, 0.2041]], "relaxed_in": "r²SCAN", "before_relaxation": {"source": "a calculated one from the Alexandria database", "space_group": "R-3m", "cell": {"a": 7.14, "c": 17.615}, "sites": [["Ba", "6c", 0, 0, 0.3486], ["Pt", "9d", 0.5, 0, 0.5], ["Ru", "3a", 0, 0, 0], ["O", "18h", 0.1311, 0.8689, 0.9431], ["O", "18h", 0.1339, 0.8661, 0.205]]}}, "values": {"formation_energy_eV_per_atom": -1.255, "energy_above_hull_meV_per_atom": 62, "cohesive_energy_eV_per_atom": 4.67, "band_gap_eV": 0.0, "states_at_fermi_level_per_eV_per_atom": 0.34, "unenhanced_sommerfeld_coefficient_mJ_per_K2_per_mol_of_atoms": 0.8, "density_g_per_cm3": 7.69, "volume_Å3_per_atom": 13.83, "magnetic_order": "ferromagnetic", "kind_of_order_is_decided_in_this_method": true, "net_moment_μB_per_formula_unit": 1.75, "formation_energy_with_spin_orbit_eV_per_atom": -1.275, "band_gap_with_spin_orbit_eV": 0.0, "states_at_fermi_level_with_spin_orbit_per_eV_per_atom": 0.35, "dimensions_of_bonding": 3, "is_polar": false, "nearest_neighbours_Å": {"Ru–O": 1.88, "Pt–O": 1.95, "Ba–O": 2.82}, "neighbours": {"Ba": "9 O (3 at 2.82, 3 at 3.07 and 3 at 3.09 Å) [6 more O at 3.60 Å]", "Pt": "6 O (2 at 1.95 and 4 at 1.97 Å) [PtO₆ octahedron, angles 80 to 100°]", "Ru": "6 O at 1.88 Å [RuO₆ octahedron, angles 86 to 94°]", "O1": "1 Ru at 1.88 Å, 1 Pt at 1.95 Å (Ru–O–Pt 136°) and 1 Ba at 2.82 Å", "O2": "2 Pt at 1.97 Å (126° apart) and 2 Ba at 3.07 and 3.09 Å"}, "shortest_distances_of_other_pairs_Å": {"Pt–Pt": 3.51, "Pt–Ru": 3.55, "Ba–Pt": 3.83}, "lowest_mixture_of_other_formulas": [{"formula": "Ba2Pt7O18", "space_group": "P-1", "share_of_atoms": 0.643, "formation_energy_eV_per_atom": -1.025, "structure_is_by_analogy": true}, {"formula": "Ba3Ru2O9", "space_group": "R-3c", "share_of_atoms": 0.25, "formation_energy_eV_per_atom": -2.036, "structure_is_from": "Alexandria"}, {"formula": "BaRu2O6", "space_group": "P-31m", "share_of_atoms": 0.089, "formation_energy_eV_per_atom": -1.666, "structure_is_by_analogy": true}, {"formula": "O2", "space_group": "C2/m", "share_of_atoms": 0.018, "formation_energy_eV_per_atom": -0.028, "structure_is_from": "the Materials Project"}], "energy_above_that_mixture_meV_per_atom": 62}, "notes_on_the_results": {"notes": ["DFT reaches this structure both by itself and after a learned potential has taken the relaxation's first steps. No distortion of lower symmetry was looked for, except any that an order of spins or orbitals brings, so the crystal may be unstable against one.", "Through its 9 O, Ba shares faces with 3 Pt, edges with 3 Ba, and corners with 6 Pt and 3 Ru. Through its 6 O, Pt shares faces with 2 Ba, and corners with 4 Ba, 4 Pt (Pt–O–Pt 126°) and 2 Ru. Through its 6 O, Ru shares corners with 6 Ba and 6 Pt."]}, "run_times": {"relaxation_and_ground_state": ["The learned potential PET-MAD, first guess at the structure, which DFT may not use (18 atoms): 13 s on 4 vCPUs (AMD EPYC).", "Our DFT code, r²SCAN single point, 14 runs (18 atoms): from 14 s (5×5×5 k-mesh, light settings) to 37 s (128 k-points, spin-polarised, light settings) on 4 vCPUs (AMD EPYC), summing to 5.5 min.", "Our DFT code, r²SCAN single point, 36 runs: from 12 s (18 atoms, 5×5×5 k-mesh, spin-polarised, light settings) to 2.7 min (36 atoms, 256 k-points, spin-polarised) on 16 vCPUs (AMD EPYC), summing to 19 min.", "Our DFT code, r²SCAN relaxation, 14 runs: from 14 s (18 atoms, 196 k-points, 6 steps) to 21 min (36 atoms, 256 k-points, spin-polarised, 14 steps) on 16 vCPUs (AMD EPYC), summing to 34 min.", "Our DFT code, r²SCAN relaxation, 2 runs (spin-polarised): 8.1 min (18 atoms, 196 k-points, 8 steps) and 13 min (36 atoms, 90 k-points, 7 steps) on 16 vCPUs (AMD EPYC).", "Our DFT code, r²SCAN single point, 6 runs (spin-polarised): from 93 s (18 atoms, 7×7×7 k-mesh) to 14 min (72 atoms, 128 k-points) on 16 vCPUs (AMD EPYC), summing to 32 min.", "Our DFT code, r²SCAN single point (18 atoms, 5×5×5 k-mesh, spin-polarised, light settings): 29 s on 4 vCPUs (AMD EPYC).", "Our DFT code, r²SCAN single point (36 atoms, 24 k-points, spin-polarised): 32 s on 16 vCPUs (AMD EPYC).", "Our DFT code, r²SCAN relaxation, 2 runs (36 atoms, 81 k-points, spin-polarised): 1.9 min (4 steps) and 4.3 min (9 steps) on 16 vCPUs (AMD EPYC).", "Our DFT code, r²SCAN single point with band energies (18 atoms, 8×8×8 k-mesh, bands at 271 k-points, spin-polarised): 2.5 min on 16 vCPUs (AMD EPYC).", "Our DFT code, r²SCAN single point with density of states (18 atoms, 4×4×4 k-mesh, 8×8×8 k-mesh for the density of states, spin-polarised): 40 s on 16 vCPUs (AMD EPYC).", "Our DFT code, r²SCAN+SOC single point with density of states (18 atoms, 4×4×4 k-mesh, 8×8×8 k-mesh for the density of states): 6.0 min on 16 vCPUs (AMD EPYC).", "Together these used 33 vCPU-hours."]}}